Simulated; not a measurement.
{"formula": "CsSiHTeSe", "space_group": "Cm", "property": "band gap", "method": {"name": "HSE06, without phonons or spin–orbit coupling, but for the values that name the coupling", "program": "dft", "known_error": "In our tests on 150 semiconductors to which it gave 1 to 4 eV, HSE06 missed the measured gap by 0.3 eV on average, and was up to about 1 eV too narrow in ionic ones."}, "notes": ["The change that spin–orbit coupling makes to the gap is from HSE06 made self-consistent with it.", "Coordinates of k are in the reciprocal axes of the conventional cell."], "caution": "The crystal's structure or ground state is in some doubt; see the notes after the results.", "structure": {"cell": {"a": 15.603, "b": 4.009, "c": 5.347, "beta": 114.53}, "sites": [["Cs", "2a", 0, 0, 0], ["Si", "2a", 0.2682, 0, 0.1485], ["H", "2a", 0.2099, 0, 0.3101], ["Te", "2a", 0.7043, 0, 0.814], ["Se", "2a", 0.4188, 0, 0.4031]], "relaxed_in": "r²SCAN+rVV10", "starting_structure": "a calculated one from the Alexandria database"}, "values": {"band_gap_eV": 1.91, "gap_type": "indirect", "valence_top_at": "zone-boundary point k = (1, 0, 0)", "conduction_bottom_at": "zone-boundary point k = (1, 0, −0.5)", "least_direct_gap_eV": 2.08, "least_direct_gap_at": "zone-boundary point k = (0, 0, 0.5)", "band_gap_with_spin_orbit_eV": 1.89, "least_direct_gap_with_spin_orbit_eV": 2.06}, "ground_state": {"method": "r²SCAN+rVV10", "program": "dft", "energy_above_hull_meV_per_atom": 44, "band_gap_eV": 1.44, "band_gap_with_spin_orbit_eV": 1.42, "magnetic_order": "none"}, "notes_on_the_results": {"notes": ["The remaining notes are on the crystal's structure and ground state.", "The crystal's relaxation moved far from the starting structure."]}, "run_times": {"this_property": ["HSE06 single point with band energies, 2 runs (5 atoms): 9 s (135 k-points, bands at 6 k-points) and 11 s (36 k-points, bands at 3 k-points) on 16 vCPUs.", "HSE06+SOC single point with band energies (5 atoms, 36 k-points, bands at 3 k-points): 98 s on 16 vCPUs (Intel Xeon).", "Together these used 31 vCPU-minutes."]}}